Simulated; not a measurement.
{"title": "HCl breaking the Si–O back bond of (*O)₃Si(OH), on α-quartz SiO₂(10-10) with 7.6 vicinal silanols per nm²", "sort": "cleavage of a back bond", "process": "chemical etching, by neutral molecules or atoms in a vacuum, with no ions, light or solvent", "equation": "(*O)₃Si(OH) + HCl(g) → (*O)₂SiCl(OH) + *OH", "notation": "A star marks an atom that is bound to the rest of the solid, a dot a dangling bond, and (g) one molecule or atom in the gas.", "surface": "α-quartz SiO₂(10-10) with 7.6 vicinal silanols per nm².", "molecules": ["HCl, hydrogen chloride"], "series": [{"series": "A molecule breaks one of a surface atom's bonds (the proton's relay: none; the surface: α-quartz SiO₂(10-10) with 7.6 vicinal silanols per nm²; the site: 1; the bond: to *O (a back bond); the atom's end groups: (OH); the atom's bonds to the solid: 3)", "what_changes": "the etchant", "here": "HCl"}, {"series": "A molecule breaks one of a surface atom's bonds (the etchant: HCl; the proton's relay: none; the surface: α-quartz SiO₂(10-10) with 7.6 vicinal silanols per nm²; the site: 1; the bond: to *O (a back bond); the atom's bonds to the solid: 3)", "what_changes": "the atom's end groups", "here": "(OH)"}, {"series": "A molecule breaks one of a surface atom's bonds (the etchant: HCl; the proton's relay: none; the atom's end groups: (OH); the atom's bonds to the solid: 3; the kind of bond: one to the solid)", "what_changes": "the surface and its site, and where an atom has unlike bonds the one that breaks", "here": "α-quartz SiO₂(10-10) with 7.6 vicinal silanols per nm²; site 1; (*O)₃Si(OH); bond to *O (a back bond)"}], "method": {"slab": "The slab was cut from the bulk crystal, with six planes of Si. Its lowest layers are held at the bulk's places, and their cut bonds are capped with OH. Its top was annealed with the learned potential PET-MAD-S 1.6, and r²SCAN+rVV10 then chose among several forms. For this record DFT relaxed all but the 50 held atoms of the slab's 120 (Si₃₀H₂₀O₇₀), in a periodic cell of 11.12 by 11.80 Å at 85° (1.31 nm²) that is 25 Å high. The cell's sides and the held atoms' places were set beforehand, with our DFT code, another plane-wave PAW code.", "dft": "Plane-wave PAW DFT in VASP 6.6.1, with a cutoff of 500 eV, the Γ point alone, Gaussian smearing of 0.01 eV and a dipole correction. Each gas is one molecule in a box, at the same cutoff. The PAW datasets are VASP's Cl_h, H_GW, O_GW_new and Si, whose projectors are applied in real space on slabs. Structures were converged on r²SCAN+rVV10's own forces, to 0.03 eV/Å unless a doubt says otherwise, by our optimiser, in which a learned potential only chooses the next point. A few later relaxations took BFGS steps instead. Each energy is then a single point from a fresh start, with its total moment held at a whole number. Where a closed shell on a slab had orbitals that polarise easily, or a narrow gap, a start with opposed moments was tried too, and a triplet if that won, if the gap was narrow or, in r²SCAN+rVV10, if one atom had filled and empty levels close together. A molecule with a small gap was tried at other total moments. Other methods began from r²SCAN+rVV10's moments, and on a slab kept an open shell's total. The lowest state is given, and that search can miss a lower one. The values in HSE06-D3(BJ), rev-vdW-DF2 and RPBE are such single points on r²SCAN+rVV10's structures, and not those methods' own minima or saddles. RPBE has no dispersion term, so can put a state that dispersion binds, as it does a large adsorbed molecule, far too high. Short launches in RPBE start each run, seed its spins, and print the charges of r²SCAN+rVV10's orbitals, which they then hold still. Their energies and forces, of which VASP can warn, aren't used. HSE06's exact exchange is on VASP's coarser grid (PRECFOCK = Fast), which by an estimate puts about 1% of such cases off by 0.02 to 0.05 eV, or over 10% of a small value.", "search": "Paths were searched with the potential PET-MAD (PET-MAD-S 1.6, learned from r²SCAN without spin), with D3(BJ) added. From 3 choices of reacting atoms it relaxed 165 poses with the bonds half made, tried to climb from 16 of them to saddles, and drove the bonds from 16 other starts, and found 21 paths, repeats included. 4 of the lowest paths were then tried in DFT. The record gives one that runs downhill from the gas if there is one, and otherwise the lowest, preferring those without side reactions. Each saddle has a negative curvature in DFT, and was followed down on both sides. A lower path, or another reaction altogether, may exist. Any barrier between the gas and the path's start wasn't searched for in DFT. Beside those counts, a second search from 28 new starts, with another learned potential, offered DFT one further path. The path that is given came from it. The lowest product was also sought by a second search, from new starts.", "clusters": "A value “on a cluster” is the slab's in HSE06-D3(BJ), plus the named method's less HSE06-D3(BJ)'s on H7ClO4Si2, which is cut from each structure around the reacting atoms, with H on its 5 cut bonds. A gas is its own cluster. Those runs are PySCF's, all-electron and scalar-relativistic (X2C), with density fitting and no counterpoise correction. The functionals are in x2c-TZVPPall with added diffuse functions, and the VV10 and rVV10 terms are evaluated on densities that were converged without them. CCSD(T) is on restricted Hartree–Fock orbitals in x2c-TZVPPall, with a frozen core, and without the empty natural orbitals that MP2 and HSE06 hardly fill. MP2 adds those orbitals and the step to x2c-QZVPPall with diffuse functions, without extrapolating. Whatever the cluster leaves out, such as most of a molecule's binding by dispersion, stays the hybrid's. As a test of the cut, the change from r²SCAN+rVV10 to HSE06-D3(BJ) in the barrier differs by 0.07 eV between cluster and slab, or 3% of that value. In six steps of deposition, ωB97M-V's values on a cluster lay a mean 0.07 eV (6%) from its values on the whole slab in our DFT code, mostly binding more, and 0.19 eV (25%) for one adsorption.", "zero_point_terms": "They are harmonic, from the vibrations of 9 atoms at and around the reacting bonds, with all the others held. DFT's are from central differences of 0.03 Å, which soften the turning of an X–H, so that a free H₂'s or HF's reads up to about 200i cm⁻¹. "}, "known_errors": ["Where 17 saddles from the same search were set against experiments, mostly for small molecules on silicon and metals, r²SCAN+rVV10's energy from the gas was off by 0.38 eV on average (70% of their mean size), and too low in 16. Against seven measured activation energies of eliminations from silanes, halodisilanes and germanes in the gas, r²SCAN+rVV10 with zero-point terms was off by 0.18 eV on average (8%), and missed our mark on the changes between like reactions (0.28 eV off, or about 100% of their mean size). On those molecules ωB97M-V (7%) and CCSD(T) (5%) met our marks. The highest step of one atom's removal didn't predict the measured activation energies of eight whole etches of Si and SiO₂, and missed our mark. Three of those, all by halogens or their atoms, had a stage for which no path to a stable product was found, and the other five were off by 0.8 eV on average (about 80%). These checks, and any counts of repeated searches, are from calculations in our DFT code, another code. The quickest 26 of 28 steps that were searched afresh in both codes had the same sort of outcome, though in one a search found only a part of the path. Their r²SCAN+rVV10 barriers and other energies differed by a mean 0.018 eV (under 2%), and by at most 0.05 eV but for two reaction energies (0.13 and 0.28 eV), whose searches probably found different products. The other 2 weren't compared.", "In a random 44 steps with a whole barrier, a harder search from another seed moved that by a mean 0.04 eV (3%), and lowered no highest saddle by over 0.05 eV, but in two it found only a barrier 0.3 or 0.5 eV (5 or 48%) higher. Of eight with a partial or stray path, it lowered one by 1.05 eV (75% of those barriers' mean). Of 11 with no barrier, it gave a saddle in one. ", "Energies are electronic ones, extrapolated to no smearing, with no zero-point, thermal or entropy terms and no spin–orbit coupling. They hold for this slab and coverage, and the slab's size wasn't varied for this case."], "reacting_bonds": {"mechanism_searched": "The reacting Si atom gains Cl, and the O atom from which it parts gains H.", "site_and_mechanism": "directly", "bonds_to_form": ["Si71–Cl121", "O65–H122"], "bonds_to_break": ["Cl121–H122", "Si71–O65"]}, "outcome": "One saddle was found on the path.", "values": [{"quantity": "barrier", "definition": "The energy of the saddle less that of the adsorbed complex. The path itself starts 0.17 eV above the latter, and no barrier between those two was calculated.", "eV": {"r²SCAN+rVV10": 2.11, "CCSD(T) on a cluster": 2.37, "HSE06-D3(BJ)": 2.21, "rev-vdW-DF2": 2.05, "RPBE": 2.5, "ωB97M-V on a cluster": 2.21}, "agreement": "The slab's 3 methods with dispersion span 0.16 eV, or 8% of r²SCAN+rVV10's value.", "zero_point_term_to_add_eV": {"r²SCAN+rVV10": 0.05}}, {"quantity": "saddle's energy from the gas", "definition": "The energy of the saddle less that of the reactants apart. It's negative where the saddle lies below the gas's level.", "eV": {"r²SCAN+rVV10": 1.7, "CCSD(T) on a cluster": 1.98, "HSE06-D3(BJ)": 1.79, "rev-vdW-DF2": 1.67, "RPBE": 2.47, "ωB97M-V on a cluster": 1.81}, "agreement": "The slab's 3 methods with dispersion agree on the sign, and span 0.12 eV, or 7% of r²SCAN+rVV10's value. RPBE, without dispersion, has the same sign as r²SCAN+rVV10.", "zero_point_term_to_add_eV": {"r²SCAN+rVV10": 0.1}}, {"quantity": "reverse barrier", "definition": "The energy of the saddle less that of the path's end.", "eV": {"r²SCAN+rVV10": 0.71, "CCSD(T) on a cluster": 0.76, "HSE06-D3(BJ)": 0.72, "rev-vdW-DF2": 0.59, "RPBE": 0.51, "ωB97M-V on a cluster": 0.73}, "agreement": "The slab's 3 methods with dispersion span 0.13 eV, or 18% of r²SCAN+rVV10's value.", "zero_point_term_to_add_eV": {"r²SCAN+rVV10": -0.01}}, {"quantity": "adsorption energy", "definition": "The energy of the adsorbed complex less that of the reactants apart. It's negative where the gas binds, before it reacts. Only places near the reacting sites were searched.", "eV": {"r²SCAN+rVV10": -0.41, "CCSD(T) on a cluster": -0.39, "HSE06-D3(BJ)": -0.42, "rev-vdW-DF2": -0.38, "RPBE": -0.04, "ωB97M-V on a cluster": -0.4}, "agreement": "The slab's 3 methods with dispersion agree on the sign, and span 0.04 eV, or 10% of r²SCAN+rVV10's value. RPBE, without dispersion, has the same sign as r²SCAN+rVV10.", "zero_point_term_to_add_eV": {"r²SCAN+rVV10": 0.06}}, {"quantity": "reaction energy", "definition": "The energy of the path's end less that of the reactants apart. It's negative where the step releases energy. The product is the minimum in which this path ends, and may not be the lowest.", "eV": {"r²SCAN+rVV10": 0.98, "CCSD(T) on a cluster": 1.22, "HSE06-D3(BJ)": 1.07, "rev-vdW-DF2": 1.08, "RPBE": 1.96, "ωB97M-V on a cluster": 1.08}, "agreement": "The slab's 3 methods with dispersion agree on the sign, and span 0.10 eV, or 10% of r²SCAN+rVV10's value. RPBE, without dispersion, has the same sign as r²SCAN+rVV10.", "zero_point_term_to_add_eV": {"r²SCAN+rVV10": 0.12}}, {"quantity": "reaction energy to the lowest product found", "definition": "The same equation's energy, to the lowest product found, which was built from another form of it by exchanging the places of unlike groups on one or two atoms, and relaxed by DFT. No path to that product was calculated. This case's series take this value. Its route or site: directly. In it O56 is bonded to H122 and Si46; Si71 is bonded to O111, O77, O65 and Cl121; Cl121 is bonded to Si71; H122 is bonded to O56.", "eV": {"r²SCAN+rVV10": 0.1, "HSE06-D3(BJ)": 0.13, "rev-vdW-DF2": 0.13, "RPBE": 0.48}, "agreement": "The slab's 3 methods with dispersion agree on the sign, and span 0.03 eV. RPBE, without dispersion, has the same sign as r²SCAN+rVV10."}], "rate_constants": {"about": "log₁₀ of rates in s⁻¹ over one saddle at one site, by harmonic transition-state theory. Each takes its method's energies, and r²SCAN+rVV10's quantum vibrations of the atoms that the zero-point terms cover, with those under 50 cm⁻¹ raised to that. The spread is that of the methods with dispersion. It isn't the whole error, since tunnelling, other paths, anharmonic motion and the other atoms' entropy are left out. None is given where a barrier is too low for the theory, or from a molecule that the method binds by under 3kT. They haven't been checked against measurements, and aren't rates of growth or etching.", "tables": [{"of": "From the gas over the saddle. It's for a free site and an ideal gas at 1 Torr, and holds while adsorbed molecules mostly desorb again. None is given where they would mostly fill the site.", "rates": [{"celsius": 25, "log10_per_second": {"r²SCAN+rVV10": -28.0, "CCSD(T) on a cluster": -32.8, "HSE06-D3(BJ)": -29.7, "rev-vdW-DF2": -27.6, "RPBE": -41.1, "ωB97M-V on a cluster": -30.0}, "spread_in_decades": 5.2}, {"celsius": 250, "log10_per_second": {"r²SCAN+rVV10": -15.0, "CCSD(T) on a cluster": -17.7, "HSE06-D3(BJ)": -15.9, "rev-vdW-DF2": -14.8, "RPBE": -22.4, "ωB97M-V on a cluster": -16.1}, "spread_in_decades": 2.9}, {"celsius": 600, "log10_per_second": {"r²SCAN+rVV10": -8.0, "CCSD(T) on a cluster": -9.6, "HSE06-D3(BJ)": -8.5, "rev-vdW-DF2": -7.8, "RPBE": -12.4, "ωB97M-V on a cluster": -8.6}, "spread_in_decades": 1.8}]}, {"of": "From the adsorbed complex over the saddle. The molecule can desorb instead, so this doesn't rank gases by how readily they react.", "rates": [{"celsius": 25, "log10_per_second": {"r²SCAN+rVV10": -24.3, "CCSD(T) on a cluster": -28.8, "HSE06-D3(BJ)": -26.1, "rev-vdW-DF2": -23.4, "RPBE": null, "ωB97M-V on a cluster": -26.1}, "spread_in_decades": 5.4}, {"celsius": 250, "log10_per_second": {"r²SCAN+rVV10": -8.6, "CCSD(T) on a cluster": -11.1, "HSE06-D3(BJ)": -9.6, "rev-vdW-DF2": -8.0, "RPBE": null, "ωB97M-V on a cluster": -9.6}, "spread_in_decades": 3.1}, {"celsius": 600, "log10_per_second": {"r²SCAN+rVV10": -0.2, "CCSD(T) on a cluster": -1.7, "HSE06-D3(BJ)": -0.8, "rev-vdW-DF2": 0.1, "RPBE": null, "ωB97M-V on a cluster": -0.8}, "spread_in_decades": 1.8}]}, {"of": "Backwards from the path's end over the saddle.", "rates": [{"celsius": 25, "log10_per_second": {"r²SCAN+rVV10": 0.7, "CCSD(T) on a cluster": -0.1, "HSE06-D3(BJ)": 0.6, "rev-vdW-DF2": 2.8, "RPBE": 4.1, "ωB97M-V on a cluster": 0.4}, "spread_in_decades": 2.9}, {"celsius": 250, "log10_per_second": {"r²SCAN+rVV10": 5.8, "CCSD(T) on a cluster": 5.3, "HSE06-D3(BJ)": 5.8, "rev-vdW-DF2": 7.0, "RPBE": 7.8, "ωB97M-V on a cluster": 5.6}, "spread_in_decades": 1.7}, {"celsius": 600, "log10_per_second": {"r²SCAN+rVV10": 8.5, "CCSD(T) on a cluster": 8.2, "HSE06-D3(BJ)": 8.5, "rev-vdW-DF2": 9.2, "RPBE": 9.7, "ωB97M-V on a cluster": 8.4}, "spread_in_decades": 1.0}]}]}, "states": {"about": "All of these are r²SCAN+rVV10's, unless a key names another method. An atom's number is its place in the cell, and a bonded neighbour is any atom within about 1.3 times the sum of the covalent radii, which at a saddle can be a mere contact. Energies count from the surface before the step, with any arriving gas far away. An imaginary wavenumber is from DFT's curvature along a direction that the optimiser's model gave, so its size is roughly a lower limit. Stiff vibrations are the harmonic ones above 1300 cm⁻¹, of the atoms around the reacting bonds alone. A slab's gap and edges are those of the whole thin slab at its k-points, surface states and underside included, so they aren't the material's own. Where a molecule has no bound empty level, its LUMO is a state of its box. The dipole is the whole cell's, and is positive where its positive end is on top. Bader's charges are from VASP's smooth valence density, in basins that critic2 found, and in tests lay up to 0.23 e from those of our DFT code (about 6% of Si's, and 10% of H's). ", "in_order": [{"state": "the surface before the step", "is": "a minimum", "lengths_Å": {"Si71–O65": 1.63}, "stiff_vibrations_per_cm": [3405], "bonded_neighbours_Å": {"O65": "Si70 1.61, Si71 1.63", "Si71": "O77 1.61, O111 1.61, O56 1.62, O65 1.63"}, "bader_charges_e": {"O65": -1.63, "Si71": 3.24}, "gap_eV": {"r²SCAN+rVV10": 6.44, "HSE06-D3(BJ)": 7.54}, "band_edges_from_the_vacuum_eV": {"r²SCAN+rVV10": {"highest_filled": -8.5, "lowest_empty": -2.06}, "HSE06-D3(BJ)": {"highest_filled": -9.41, "lowest_empty": -1.87}}, "dipole_e_Å": -0.24, "angles_deg": {"Si71–O65–Si70": 143}}, {"state": "the arriving gas", "is": "a molecule of HCl", "lengths_Å": {"Cl121–H122": 1.28}, "stiff_vibrations_per_cm": [2979], "bonded_neighbours_Å": {"Cl121": "H122 1.28", "H122": "Cl121 1.28"}, "bader_charges_e": {"Cl121": -0.3, "H122": 0.3}, "homo_lumo_gap_eV": {"r²SCAN+rVV10": 7.79, "HSE06-D3(BJ)": 8.3}}, {"state": "the adsorbed complex", "is": "a minimum off the path, the lowest that was found with the gas whole, which may lie at another site", "energy_eV": -0.41, "lengths_Å": {"Cl121–H122": 1.33, "H122–O115": 1.63, "Cl121–H107": 2.1}, "stiff_vibrations_per_cm": [2228, 3414], "bonded_neighbours_Å": {"H107": "O102 0.98", "O115": "H120 0.99, Si75 1.63", "Cl121": "H122 1.33", "H122": "Cl121 1.33"}, "bader_charges_e": {"H107": 0.68, "O115": -1.49, "Cl121": -0.45, "H122": 0.43, "sum over the atoms from the gas": -0.01}, "gap_eV": {"r²SCAN+rVV10": 6.29, "HSE06-D3(BJ)": 7.19}, "dipole_e_Å": -0.34}, {"state": "the path's start", "is": "a minimum", "energy_eV": -0.24, "lengths_Å": {"Si71–Cl121": 3.81, "O65–H122": 3.03, "Cl121–H122": 1.29, "Si71–O65": 1.63}}, {"state": "the saddle", "is": "a saddle", "energy_eV": 1.7, "lengths_Å": {"Si71–Cl121": 2.37, "O65–H122": 0.99, "Cl121–H122": 2.35, "Si71–O65": 1.92}, "angles_deg": {"H122–Cl121–Si71": 58, "O65–Si71–Cl121": 78, "Cl121–H122–O65": 101, "Si71–O65–H122": 100}, "stiff_vibrations_per_cm": [1301, 3383, 3437], "bonded_neighbours_Å": {"O65": "H122 0.99, Si70 1.71, Si71 1.92", "Si71": "O77 1.62, O111 1.63, O56 1.68, O65 1.92, Cl121 2.37", "Cl121": "Si71 2.37", "H122": "O65 0.99"}, "bader_charges_e": {"O65": -1.51, "Si71": 3.17, "Cl121": -0.73, "H122": 0.68, "sum over the atoms from the gas": -0.05}, "gap_eV": {"r²SCAN+rVV10": 5.28, "HSE06-D3(BJ)": 6.19}, "dipole_e_Å": -0.45}, {"state": "the path's end", "is": "a minimum", "energy_eV": 0.98, "lengths_Å": {"Si71–Cl121": 2.05, "O65–H122": 0.97, "Cl121–H122": 3.64, "Si71–O65": 2.68}, "stiff_vibrations_per_cm": [3705, 3722], "bonded_neighbours_Å": {"O65": "H122 0.97, Si70 1.63", "Si71": "O77 1.61, O56 1.64, O111 1.65, Cl121 2.05", "Cl121": "Si71 2.05", "H122": "O65 0.97"}, "bader_charges_e": {"O65": -1.48, "Si71": 3.17, "Cl121": -0.74, "H122": 0.68, "sum over the atoms from the gas": -0.06}, "gap_eV": {"r²SCAN+rVV10": 6.09, "HSE06-D3(BJ)": 7.02}, "dipole_e_Å": -0.31}]}, "structures": {"about": "Positions in Å of the reacting groups and the atoms that hold them, with the vacuum along +z. The minima and saddles are r²SCAN+rVV10's. The slab is periodic in its plane, so two bonded atoms may be printed a cell apart.", "the path's start": "O56 4.52 10.90 12.38; O65 2.63 9.36 13.45; Si70 1.04 9.63 13.54; Si71 4.10 10.03 13.68; O77 5.14 8.82 13.88; O111 4.28 10.94 15.00; Cl121 3.16 8.19 16.88; H122 2.05 8.33 16.25", "the saddle": "O56 4.50 10.85 12.46; O65 2.68 9.25 13.23; Si70 1.03 9.65 13.38; Si71 4.33 9.98 13.89; O77 5.43 8.81 13.65; O111 4.80 11.14 14.95; Cl121 3.51 8.80 15.77; H122 2.74 8.34 13.61", "the path's end": "O56 4.60 10.93 12.55; O65 2.55 9.14 12.87; Si70 1.03 9.53 13.32; Si71 4.63 10.32 14.08; O77 5.32 8.87 13.96; O111 5.60 11.34 14.93; Cl121 3.13 10.17 15.47; H122 2.74 9.34 11.95"}, "run_times": ["search for the lowest product with the learned potential PET-MAD and D3(BJ) (122 atoms): 635 s on 16 vCPUs (AMD EPYC).", "search for the step's paths with the learned potential PET-MAD and D3(BJ) (122 atoms): 5,784 s on 16 vCPUs (AMD EPYC).", "starts for a second search with the learned potential PET-MAD and D3(BJ) (122 atoms): 224 s on 8 vCPUs (Intel Xeon).", "searches for saddles and their ends with a learned potential, and not DFT (122 atoms): 119 s on one shared H100.", "single points on a second search's paths with the learned potential PET-MAD and D3(BJ) (122 atoms): 62 s on 4 vCPUs (AMD EPYC).", "first guesses at the step's saddles with the learned potential PET-MAD and D3(BJ) (122 atoms): 346 s on 16 vCPUs (AMD EPYC).", "relaxations with a learned potential, and not DFT (122 atoms): 67 s on one shared H100.", "checks of the proposed structures with the learned potential PET-MAD and D3(BJ) (122 atoms): 31 s on 8 vCPUs (Intel Xeon).", "single points of a molecule or a capped cluster in HSE06-D3(BJ), ωB97M-V, r²SCAN+rVV10, in a triple-zeta basis, in PySCF, 5 runs (2 to 14 atoms): 6 to 91 s each on 8 vCPUs (AMD EPYC).", "CCSD(T) of a molecule or a capped cluster in a triple-zeta basis, with MP2 in a quadruple-zeta one, in PySCF, 2 runs (2 to 12 atoms): 8 to 109 s each on 8 vCPUs (AMD EPYC).", "CCSD(T) of a molecule or a capped cluster in a triple-zeta basis, with MP2 in a quadruple-zeta one, in PySCF, 3 runs (14 atoms): 201 to 333 s each on 16 vCPUs (AMD EPYC)."]}